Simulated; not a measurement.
{"formula": "ScMgB", "space_group": "P-3m1", "property": "relaxed structure and formation energy", "method": {"name": "r²SCAN", "program": "dft", "known_error": "On alloys and other crystals with few anions or none in our tests, it missed measured formation enthalpies by 0.05 eV per atom and volumes by 1.5% on average. Its competing phases and elements may have used any of our builds. Put on one zero, their energies agreed within 0.13 meV per atom in nine of ten, but about one magnetic run in fifty ended in another state."}, "notes": ["A learned potential took the relaxation's first steps, and DFT finished it. No distortion of lower symmetry was looked for, except any that an order of spins or orbitals brings, so the crystal may be unstable against one.", "The hull is built from a list of measured and predicted phases of these elements, in the same method. Most of those were relaxed by a learned potential and then loosely by DFT, which in a few left the potential's cell as it was.", "In our tests the cohesive energies of 22 transition metals missed by 0.4 eV per atom on average, and a compound carries its elements' errors in proportion.", "The states at the Fermi level are averaged over about 0.1 eV.", "The formation energy is relative to hcp Sc (ferromagnetic in r²SCAN, unlike the real metal; the moments lower that metal by about 40 meV per Sc atom), hcp Mg and α-rhombohedral B.", "Our list of phases has no other structure of this formula, so none was compared."], "values": {"formation_energy_eV_per_atom": -0.448, "energy_above_hull_meV_per_atom": 21, "cohesive_energy_eV_per_atom": 4.42, "band_gap_eV": 0.0, "states_at_fermi_level_per_eV_per_atom": 0.66, "unenhanced_sommerfeld_coefficient_mJ_per_K2_per_mol_of_atoms": 1.55, "density_g_per_cm3": 2.66, "volume_Å3_per_atom": 16.68, "magnetic_order": "none", "dimensions_of_bonding": 3, "is_polar": false, "nearest_neighbours_Å": {"B–B": 1.83, "Sc–B": 2.5, "Mg–Mg": 3.17}, "neighbours": {"Sc": "6 B (3 at 2.50 and 3 at 2.51 Å), 7 Sc (6 at 3.17 and 1 at 3.42 Å) and 3 Mg at 3.28 Å", "Mg": "9 Mg (6 at 3.17 and 3 at 3.19 Å) and 3 Sc at 3.28 Å [cuboctahedron]", "B": "3 B at 1.83 Å and 6 Sc (3 at 2.50 and 3 at 2.51 Å)"}, "lowest_mixture_of_other_formulas": [{"formula": "ScB2", "space_group": "P6/mmm", "share_of_atoms": 0.5, "formation_energy_eV_per_atom": -0.903, "structure_is_from": "the Materials Project"}, {"formula": "ScMg3", "space_group": "P6_3/mmc", "share_of_atoms": 0.333, "formation_energy_eV_per_atom": -0.033, "structure_is_from": "the Materials Project"}, {"formula": "ScMg", "space_group": "Pm-3m", "share_of_atoms": 0.167, "formation_energy_eV_per_atom": -0.039, "structure_is_from": "the Materials Project"}], "energy_above_that_mixture_meV_per_atom": 21}, "structure": {"cell": {"a": 3.173, "c": 11.478}, "sites": [["Sc", "2c", 0, 0, 0.149], ["Mg", "2d", "1/3", "2/3", 0.3862], ["B", "2d", "1/3", "2/3", 0.0004]], "relaxed_in": "r²SCAN", "before_relaxation": {"source": "a calculated one from the Alexandria database", "space_group": "P-3m1", "cell": {"a": 3.173, "c": 11.496}, "sites": [["Sc", "2c", 0, 0, 0.1488], ["Mg", "2d", "1/3", "2/3", 0.3863], ["B", "2d", "1/3", "2/3", 0.0005]]}}, "notes_on_the_results": {"notes": ["The relaxed crystal is itself among the listed phases, one from Alexandria.", "Weak moments appear on a coarse mesh of k-points, but not on the finest."]}, "run_times": {"relaxation_and_ground_state": ["The learned potential PET-MAD, first guess at the structure, which DFT may not use (6 atoms): 10 s on 4 vCPUs (Intel Xeon).", "r²SCAN single point, 11 runs: from 7 s (6 atoms, 363 k-points, light settings) to 46 s (6 atoms, 1,215 k-points, spin-polarised) on 4 vCPUs (AMD EPYC), summing to 3.0 min.", "r²SCAN single point, 2 runs (12 atoms, 288 k-points, spin-polarised, light settings): 7 to 10 s each on 16 vCPUs (AMD EPYC).", "r²SCAN relaxation (6 atoms, 576 k-points, spin-polarised, 5 steps): 15 s on 16 vCPUs (AMD EPYC).", "r²SCAN single point with band energies (6 atoms, 576 k-points, bands at 230 k-points): 11 s on 4 vCPUs (AMD EPYC).", "Together these used 22 vCPU-minutes."]}}